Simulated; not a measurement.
{"series": "The residual resistivity of amorphous Ni–Al–C with Ni:Al about 3:2", "what_changes": "the share of C", "about": "These values are gathered from the members' own records, and the series may have further members that aren't given here. A pair of members is compared in the methods that have both. The methods disagree on it if two put it in opposite orders, each by more than any stated margin, and it's otherwise too close to tell if one is within that margin. Signs are counted likewise. A percentage is null where the mean size is within the margin. Agreement between methods doesn't show that they're right.", "quantities": [{"quantity": "the residual resistivity, in µΩ·cm", "methods_and_checks": ["The Kubo–Greenwood formula on plane-wave DFT in VASP, with our own extrapolation from an added scattering rate η to none, in three glasses of about 140 atoms that a learned potential quenched, with their atoms at rest after relaxations by a learned potential and then PBEsol. The cells' scatter leaves a value unsure by several per cent or more, in all the methods alike, so close members' order is unsure. We haven't tested the size of the glass's cell, or the speed of its quench. This method missed its lab check on glasses. r²SCAN (or PBEsol, for one with moments) was off by a factor of 1.5 on average, where our limit for passing is 1.35, against the measured resistivities of 14 amorphous alloys of transition metals with Si, Al or N. It was too low for 12 of them, and sevenfold too low for the richest in Si. It also put two of Ti with Si in the wrong order, among three pairs that differ only in composition. All were of two elements, only one had N, and none had Cu, Ru, Rh, Ir, B, C, O or two transition metals."], "members": [{"member": "10.0 at.% C", "note": "Up to 6 of a cell's light atoms ended within 1.6 Å of another, and so are bonded to each other. A relaxation stopped early, with forces of up to 0.18 eV/Å and pressures of up to 0.2 GPa.", "r²SCAN": 155.0, "PBEsol": 150.0, "LDA": 148.0}, {"member": "25.0 at.% C", "note": "Up to 26 of a cell's light atoms ended within 1.6 Å of another, and so are bonded to each other. A relaxation stopped early, with forces of up to 0.20 eV/Å and pressures of up to 0.4 GPa.", "r²SCAN": 202.0, "PBEsol": 195.0, "LDA": 193.0}, {"member": "40.0 at.% C", "note": "Up to 52 of a cell's light atoms ended within 1.6 Å of another, and so are bonded to each other. A relaxation stopped early, with forces of up to 0.54 eV/Å and pressures of up to 0.3 GPa.", "r²SCAN": 298.0, "PBEsol": 282.0, "LDA": 281.0}], "agreement": {"margin": 10.0, "all methods": {"on_each_member's_sign": {"agree": 3, "disagree": 0}, "on_each_pair's_order": {"agree": 3, "disagree": 0}}, "PBEsol against r²SCAN": {"on_each_member's_sign": {"agree": 3, "disagree": 0}, "on_each_pair's_order": {"agree": 3, "disagree": 0}, "mean_difference": -9.33, "mean_absolute_difference_as_percent_of_the_mean_size": 4.3, "mean_absolute_difference_in_changes_between_members_as_percent_of_their_mean_size": 7.7}, "LDA against r²SCAN": {"on_each_member's_sign": {"agree": 3, "disagree": 0}, "on_each_pair's_order": {"agree": 3, "disagree": 0}, "mean_difference": -11.0, "mean_absolute_difference_as_percent_of_the_mean_size": 5.0, "mean_absolute_difference_in_changes_between_members_as_percent_of_their_mean_size": 7.0}}}]}